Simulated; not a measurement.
{"formula": "Co2Rh2Pt", "space_group": "C2/m", "property": "magnetic ground state among collinear orders", "method": {"name": "r²SCAN", "program": "dft", "known_error": "On metals of V to Ni other than oxides and halides in our tests, it told rightly whether a magnet has a net moment or is an antiferromagnet in 82 of 96, made strong magnets' net moments 14% too large on average, and gave moments to 13 of 22 that have no magnetic order. Its competing phases and elements may have used any of our builds. Put on one zero, their energies agreed within 0.13 meV per atom in nine of ten, but about one magnetic run in fifty ended in another state."}, "notes": ["The moments are spins alone, and a site's is that within a sphere whose radius is about 0.4 of its atom's shortest bond.", "The values with spin–orbit coupling rest on a further run, with no atom moved and the spins started along c. All the others leave it out.", "Moments that are too large can reverse the polarisation's sign, as they do in iron.", "r²SCAN puts the magnetic metals Cr, Fe and Co too low in energy beside many of their compounds, so one that has been made can seem unstable, most of all where that element is among its competing phases.", "In our tests r²SCAN made most magnetic metals' net moments too large, a few by over half. A weak moment can be several times too large, and even a large one may not be real.", "The magnetic orders were compared without spin–orbit coupling, which is strong on Rh, and can change which is lowest."], "caution": "Some of these results are doubtful; see the notes after them.", "values": {"magnetic_order": "ferromagnetic", "kind_of_order_is_decided_in_this_method": true, "net_moment_μB_per_formula_unit": 6.1, "magnetisation_T": 1.08, "site_moments_μB": {"Co": 2.22, "Rh": 0.81, "Pt": 0.36}, "spin_polarisation_at_fermi_level_percent": -31, "with_spin_orbit": {"sizes_of_spin_moments_μB": {"Co": 2.21, "Rh": 0.79, "Pt": 0.35}, "net_spin_moment_μB_per_formula_unit": 6.03}, "without_it_on_the_same_k_points": {"sizes_of_spin_moments_μB": {"Co": 2.22, "Rh": 0.82, "Pt": 0.37}, "net_spin_moment_μB_per_formula_unit": 6.12}, "list_of_orders": [{"order": "parallel spins", "energy_meV_per_magnetic_atom": 0}, {"order": "spins opposed in none of the Co–Co pairs at 2.54 Å, none of the Co–Rh pairs at 2.58 Å, none of the Rh–Rh pairs at 2.59 Å, none of the Co–Rh pairs at 2.62 Å, 1/3 at 2.67 Å and none of the Co–Co pairs at 2.72 Å (0.5 μB on Rh)", "energy_meV_per_magnetic_atom": 86}, {"order": "spins opposed in none of the Co–Co pairs at 2.54 Å, none of the Co–Rh pairs at 2.58 Å, none of the Rh–Rh pairs at 2.59 Å, all of the Co–Rh pairs at 2.62 Å, none at 2.67 Å and all of the Co–Co pairs at 2.72 Å (0.3 μB on Rh)", "energy_meV_per_magnetic_atom": 138}, {"order": "spins opposed in all of the Co–Co pairs at 2.54 Å, none of the Co–Rh pairs at 2.58 Å, all of the Rh–Rh pairs at 2.59 Å, none of the Co–Rh pairs at 2.62 Å, 2/3 at 2.67 Å and none of the Co–Co pairs at 2.72 Å (0.4 μB on Rh)", "energy_meV_per_magnetic_atom": 184}]}, "structure": {"cell": {"a": 8.31, "b": 3.783, "c": 5.836, "beta": 134.02}, "sites": [["Co", "4i", 0.4036, 0, 0.2102], ["Rh", "4i", 0.1997, 0, 0.6107], ["Pt", "2a", 0, 0, 0]], "relaxed_in": "r²SCAN", "starting_structure": "a calculated one from the Alexandria database"}, "ground_state": {"method": "r²SCAN", "program": "dft", "energy_above_hull_meV_per_atom": 54}, "notes_on_the_results": {"notes": ["By their coarse meshes of k-points, the list's energies can be several meV off.", "The polarisation is averaged over about 0.1 eV, and is negative since it favours the minority spin.", "This is the lowest state found from 27 collinear starts. The list's distances and energies, per Co, are from rougher runs with fewer k-points, on the structure relaxed from parallel spins. With the two compared states relaxed and with the full k-points, the best other state lies 82 meV per Co higher. The list leaves out further states, from +152 up."]}}